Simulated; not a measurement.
{"formula": "Na2Mn2S3", "space_group": "C2/c", "property": "altermagnetism and spin splitting", "method": {"name": "r²SCAN", "program": "dft", "known_error": "Its classing of a given order agreed with a second analysis for all 137 antiferromagnets in our tests, so it is as sure as the calculated order and structure."}, "notes": ["These values belong to the calculated collinear order, which may well not be the real one, and another order would have others.", "The remaining notes are on the crystal's structure and ground state.", "A non-collinear magnetic order, of which none was calculated, may be lower.", "r²SCAN can choose the wrong magnetic order, or give one to a crystal that really has none."], "caution": "The crystal's structure or ground state is in some doubt; see the notes after the results.", "values": {"is_altermagnet": false, "largest_spin_moment_within_a_sphere_μB": 4.07, "best_other_order_less_best_altermagnet_meV_per_magnetic_atom": -14}, "structure": {"cell": {"a": 14.79, "b": 13.172, "c": 6.804, "beta": 116.92}, "sites": [["Na", "4e", 0, 0.07, 0.25], ["Na", "4e", 0, 0.7824, 0.25], ["Na", "8f", 0.1002, 0.4144, 0.6293], ["Mn", "8f", 0.1878, 0.2386, 0.2627], ["Mn", "8f", 0.2121, 0.0758, 0.7937], ["S", "8f", 0.1129, 0.3841, 0.0494], ["S", "8f", 0.136, 0.2179, 0.5513], ["S", "8f", 0.1496, 0.0757, 0.0707]], "relaxed_in": "r²SCAN", "starting_structure": "a calculated one from the Materials Project"}, "ground_state": {"method": "r²SCAN", "program": "dft", "energy_above_hull_meV_per_atom": 0, "magnetic_order": "antiferromagnetic"}, "notes_on_the_results": {"notes": ["In the calculated order, spins are opposed in all of the Mn1–Mn1 pairs at 2.92 Å and in all of the Mn1–Mn2 pairs at 2.97 Å. An element's sites are numbered as they come in the structure. The real crystal's pattern can be another.", "It isn't an altermagnet, since a translation takes one spin's atoms to the other's, which makes the two spins' bands the same at every k-point. Of the orders that were searched, the best altermagnet lies 14 meV per Mn higher. That compares the best order of each sort on the structure and k-points of the search's rougher runs, and so leaves out what each gains by relaxing.", "The remaining notes are on the crystal's structure and ground state.", "Without a U, the gap in r²SCAN of a compound with moments on an open d shell can be several times too narrow."]}}